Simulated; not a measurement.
{"formula": "K2MgNp2S6", "space_group": "C2/m", "property": "magnetic ordering temperature, exchange couplings and magnons", "method": {"name": "r²SCAN linear response, with a classical Monte Carlo", "program": "The DFT code and UppASD 6.0.2", "known_error": "Our tests had too few crystals with such spins to give its error."}, "notes": ["These values belong to the calculated collinear order, which may well not be the real one, and another order would have others.", "The spins are turned slightly, with all the electrons free to relax, and the energy is mapped on E = −Σ J e·e over pairs of unit vectors, so a positive J favours parallel spins.", "The response is on a k-mesh of 40 points, with 232 empty bands and a smearing of 0.05 eV.", "The Curie–Weiss temperature is much rougher than an ordering temperature, and can have the wrong sign where couplings compete.", "With the same couplings, quantum spins S would have mean-field and Curie–Weiss temperatures (S + 1)/S times as large as these classical ones.", "The remaining notes are on the crystal's structure and ground state.", "A partly filled 5f shell has several states in r²SCAN, and a calculation can end in one that is up to 0.1 eV per atom above the lowest, with another gap and another ranking of the magnetic orders.", "The ground state's moments on neptunium are the spins alone, without the orbital moments that spin–orbit coupling brings. The real moments on neptunium, and their order, may be quite different, or they may vanish.", "r²SCAN puts the filled 5f levels of neptunium too high and the empty ones too low, so the real gap may be much wider than r²SCAN's.", "With spin–orbit coupling a gap in r²SCAN+rVV10 is usually too narrow, so it needn't be nearer the real one than the gap without.", "r²SCAN+rVV10 can choose the wrong magnetic order, or give one to a crystal that really has none."], "caution": "Some of these results are doubtful; see the notes after them.", "structure": {"cell": {"a": 6.825, "b": 11.831, "c": 7.709, "beta": 106.79}, "sites": [["K", "4g", 0, 0.1643, 0], ["Mg", "2c", 0, 0, 0.5], ["Np", "4h", 0, 0.334, 0.5], ["S", "4i", 0.2623, 0, 0.3065], ["S", "8j", 0.23, 0.1673, 0.6963]], "relaxed_in": "r²SCAN+rVV10", "starting_structure": "a calculated one from the Alexandria database"}, "values": {"neel_temperature_K": null}, "ground_state": {"method": "r²SCAN+rVV10", "program": "dft", "energy_above_hull_meV_per_atom": 30, "magnetic_order": "antiferromagnetic"}, "notes_on_the_results": {"notes": ["Because of the f moments of Np, none of the figures below is given as a value.", "In this calculation it is an insulator. Its spins are Np 2.99 μB, with what they induce around them. Spin–orbit coupling is left out, and the functional describes the f moments of Np badly, so what follows may be far from the truth.", "The chief couplings in meV, each with the first atom's number of such neighbours and how their spins lie: Np–Np +4.52 (1 at 3.93 Å, opposed), +3.96 (2 at 3.95 Å, parallel), +0.07 (6 at 6.83 Å, 67% opposed).", "All of one atom's couplings add up to: Np +3.51 meV. In such a sum each counts as positive where it favours this order. The model fades them out between 7 and 14 Å, and each sum is of the faded ones, though the chief couplings are given whole. In the model, parallel spins lie 4.6 meV per spin below this order, with the structure held.", "Cooled in UppASD, the model ends in a spiral or canted state, 4.6 meV per spin below this order. That gain is 72.2% of the cooled state's energy. In that state the Np–Np pairs at 3.93 Å that are opposed in this order have a mean cosine of +1.00, and the Np–Np pairs at 6.83 Å that are opposed in this order have a mean cosine of +1.00.", "In a classical Monte Carlo (UppASD) the cooled state orders at 17 K, against 49 K in mean field. That state isn't the collinear order that was calculated. Couplings from small turns may not hold so far from the calculated order, so they suggest only that turning some spins would lower it. In one direction its order has next to no stiffness, since its layers or chains are hardly coupled or since couplings cancel, and a lone layer or chain of such spins never quite orders. So the Monte Carlo's figure is only an estimate: the temperature at which the order spreads across the finite sample that was simulated, or across one of its layers. Whether and where the real crystal orders would depend on its anisotropy and on quantum fluctuations, which are left out. The Curie–Weiss temperature is +49 K for these classical spins.", "In our tests this response put near neighbours' couplings up to about 4 meV too far in favour of the order that it started from. With couplings as weak as these, that can decide whether the order is stable, and raise its temperature and its magnons' energies and speeds."]}, "run_times": {"this_property": ["r²SCAN single point (22 atoms, 36 k-points, spin-polarised, light settings): 92 s on 16 vCPUs (Intel Xeon).", "r²SCAN single point with exchange couplings (22 atoms, 40 k-points, spin-polarised): 7.6 min on 32 vCPUs (Intel Xeon).", "UppASD, classical Heisenberg Monte Carlo temperature scan with the model's ground state (4 spins and 140 couplings per cell, supercells of some thousands of spins): 84 s on 16 vCPUs (AMD EPYC).", "Together these used 4.8 vCPU-hours."]}}